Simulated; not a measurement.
{"formula": "Gd4Al4O11", "space_group": "Pm", "property": "electric field gradients and quadrupole couplings", "method": {"name": "r²SCAN", "program": "dft", "known_error": "In our tests on 74 crystals, none a known magnet or with a U, 83 quadrupole couplings lay typically 10% from the measured ones, but small ones can be far off, and in four salts with nearly degenerate d orbitals Fe's Mössbauer splittings were mostly 1.6 to 3 times too large."}, "notes": ["The gradients are for atoms at rest. Vzz is the tensor's principal value of largest size. A coupling is the size of eQVzz/h, for the isotope's tabulated quadrupole moment Q (Stone, IAEA, INDC(NDS)-0833, 2021). A site's number counts its element's sites in the structure's order.", "Spin–orbit coupling is left out, which can move the gradients at and beside Gd. In our tests it moved some heavy elements' by next to nothing, and Bi's in Bi₂Se₃ by over half.", "The gradient at Gd1, Gd2, Gd3 and Gd4 is less sure than the known error says: in our tests on three metals, Gd's was 0.4 to 1.6 times the measured one.", "The gradients are those of the magnetic state, whose order, uneven filling of the orbitals or slight distortion can give a site a gradient or an asymmetry that the structure's symmetry forbids. Where it makes a site's atoms differ, the largest is given. An NQR line leaves out the hyperfine field of that order, which would split it.", "The remaining notes are on the crystal's structure and ground state.", "The gap in r²SCAN is typically 20 to 30% too narrow, by our tests.", "r²SCAN can choose the wrong magnetic order, or give one to a crystal that really has none."], "caution": "Some of these results are doubtful; see the notes after them.", "structure": {"cell": {"a": 5.243, "b": 7.415, "c": 5.298, "beta": 90.17}, "sites": [["Gd", "1a", 0, 0, 0], ["Gd", "1a", 0.4848, 0, 0.5013], ["Gd", "1b", 0.4994, 0.5, 0.5746], ["Gd", "1b", 0.9855, 0.5, 0.0781], ["Al", "2c", 0.4931, 0.2511, 0.0383], ["Al", "2c", 0.9919, 0.2515, 0.5392], ["O", "1a", 0.5633, 0, 0.0547], ["O", "1a", 0.9211, 0, 0.5516], ["O", "1b", 0.422, 0.5, 0.0233], ["O", "2c", 0.2094, 0.2144, 0.2553], ["O", "2c", 0.2766, 0.2126, 0.7536], ["O", "2c", 0.7098, 0.2891, 0.3228], ["O", "2c", 0.7767, 0.2862, 0.823]], "relaxed_in": "r²SCAN", "starting_structure": "a calculated one from the Open Quantum Materials Database"}, "values": {"sites": {"Gd1": {"Vzz_1e21_V_per_m2": -12.0, "asymmetry": 0.55, "isotope": "155Gd", "quadrupole_coupling_size_MHz": 368, "highest_NQR_line_MHz": 193}, "Gd2": {"Vzz_1e21_V_per_m2": -13.6, "asymmetry": 0.45, "isotope": "155Gd", "quadrupole_coupling_size_MHz": 419, "highest_NQR_line_MHz": 216}, "Gd3": {"Vzz_1e21_V_per_m2": 14.8, "asymmetry": 0.75, "isotope": "155Gd", "quadrupole_coupling_size_MHz": 456, "highest_NQR_line_MHz": 248}, "Gd4": {"Vzz_1e21_V_per_m2": -9.71, "asymmetry": 0.99, "isotope": "155Gd", "quadrupole_coupling_size_MHz": 298, "highest_NQR_line_MHz": 172}, "Al1": {"Vzz_1e21_V_per_m2": 0.23, "asymmetry": 0.94, "Vzz_axis": "towards a neighbouring O", "isotope": "27Al", "quadrupole_coupling_size_MHz": 0.819, "highest_NQR_line_MHz": 0.219}, "Al2": {"Vzz_1e21_V_per_m2": 0.57, "asymmetry": 0.54, "Vzz_axis": "at 88° to its shortest bond (to O)", "isotope": "27Al", "quadrupole_coupling_size_MHz": 2.03, "highest_NQR_line_MHz": 0.579}, "O1": {"Vzz_1e21_V_per_m2": 2.32, "asymmetry": 0.52, "isotope": "17O", "quadrupole_coupling_size_MHz": 1.44, "highest_NQR_line_MHz": 0.411}, "O2": {"Vzz_1e21_V_per_m2": 2.31, "asymmetry": 0.59, "isotope": "17O", "quadrupole_coupling_size_MHz": 1.43, "highest_NQR_line_MHz": 0.404}, "O3": {"Vzz_1e21_V_per_m2": 2.38, "asymmetry": 0.65, "isotope": "17O", "quadrupole_coupling_size_MHz": 1.47, "highest_NQR_line_MHz": 0.412}, "O4": {"Vzz_1e21_V_per_m2": 2.49, "asymmetry": 0.55, "isotope": "17O", "quadrupole_coupling_size_MHz": 1.54, "highest_NQR_line_MHz": 0.439}, "O5": {"Vzz_1e21_V_per_m2": -2.37, "asymmetry": 0.91, "isotope": "17O", "quadrupole_coupling_size_MHz": 1.47, "highest_NQR_line_MHz": 0.394}, "O6": {"Vzz_1e21_V_per_m2": 2.91, "asymmetry": 0.78, "isotope": "17O", "quadrupole_coupling_size_MHz": 1.8, "highest_NQR_line_MHz": 0.494}, "O7": {"Vzz_1e21_V_per_m2": 2.53, "asymmetry": 0.97, "isotope": "17O", "quadrupole_coupling_size_MHz": 1.56, "highest_NQR_line_MHz": 0.416}}}, "ground_state": {"method": "r²SCAN", "program": "dft", "energy_above_hull_meV_per_atom": 75, "magnetic_order": "ferrimagnetic"}, "notes_on_the_results": {"notes": ["By Löwdin's projections, Al1's p orbital along the axis of Vzz holds 0.46 electrons, and the two across it 0.46 each on average; Al2's p orbital along the axis of Vzz holds 0.58 electrons, and the two across it 0.46 each on average. These counts move charge from anions to cations, so they compare only between sites with like neighbours, and to about 0.03 electron. In our tests an imbalance of under 0.2 electron followed the gradient poorly.", "Where the asymmetry is near 1, Vzz's sign and axis say little.", "The remaining notes are on the crystal's structure and ground state.", "Its opposed Gd moments are equal, as in an antiferromagnet, and it counts as ferrimagnetic only because no symmetry relates their sites."]}, "run_times": {"this_property": ["r²SCAN single point with electric field gradients (19 atoms, 192 k-points, spin-polarised): 40 s on 16 vCPUs (AMD EPYC).", "r²SCAN single point (19 atoms, 192 k-points, spin-polarised): 61 s on 16 vCPUs (AMD EPYC).", "Together these used 27 vCPU-minutes."]}}